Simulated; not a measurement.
{"stack_from_the_bottom_up": "NiSi(010) | about 12 N atoms per nm² | NiSi(010)", "subject": "The electrical resistance and the adhesion of a join that holds foreign atoms, such as an etch, a precursor or the air leaves, as at the floor of a via in a chip's wiring.", "series": ["Conductors on both sides of about 12 N atoms per nm² (what changes is the conductor)", "N between two crystals of NiSi(010) (what changes is its amount)", "About 12 foreign atoms per nm² between two crystals of NiSi(010) (what changes is their element)"], "method": {"structure": "Plane-wave PAW r²SCAN in our DFT code, at 0 K, with a smooth cutoff centred on 510 eV and no spin–orbit coupling. The slab has 121 atoms and 57 Å², with vacuum beyond it and a dipole correction. Its crystals share one plane lattice, at which each bulk was relaxed along the normal. Each lead's outer planes keep that bulk's spacing, and the upper ones move as one block. The rest was relaxed with 14 k-points in the plane and 0.2 eV of Gaussian smearing, without spin.", "search": "The learned potentials PET-MAD-XS and PET-MAD proposed forms, in 2,475 relaxations and short anneals. Those varied each crystal's translation and twin, the foreign atoms' places, those of a compound's unlike atoms, and the number of each lead's atoms at its face (by whole formula units), which come from or go to its bulk. The first, independent searches ended 0.06, 0.11, 0.13 and 0.31 J/m² over PET-MAD's lowest, and others went on from their forms, so a lower one may well exist. r²SCAN relaxed 12 forms, and the lowest that kept both leads' crystals whole is given. The faces, their orientation and the repeat were chosen, and the foreign atoms were kept at the join and from forming a gas's molecules, so their loss wasn't tried.", "resistance": "Landauer transmission at zero bias between two semi-infinite perfect crystals, from plane-wave PAW DFT in our DFT code, in r²SCAN, PBEsol and LAK (the meta-GGA of Lebeda, Aschebrock and Kümmel), all on one structure. The junction's potential comes from a slab of 217 atoms, with about 15 Å or more of each crystal, k-points that span 38 Å or more, a Gaussian smearing of 0.1 eV and no search for lower electronic states. Each crystal's potential comes from a bulk run of its own. The plane waves fade out smoothly around 510 eV in r²SCAN, 480 eV in PBEsol and 570 eV in LAK. The conductance per area, G, is averaged over the electrons' energies at 300 K, with the atoms at rest, and is summed over 74 inequivalent k-points in r²SCAN, on a fixed mesh of 12×12. With G₁ and G₂ the perfect crystals' ballistic conductances, the specific resistance is 1/G − (1/G₁ + 1/G₂)/2, a formula that takes the arriving electrons' directions to be randomised. 1 fΩ m² is 10⁻¹⁵ Ω m².", "adhesion": "The work of separation is the least that was found for a cut at the join, with the foreign atoms free to take any place on either face, so a fast crack may need more. The leads' atoms only relax after each such move, though that can rebuild a face. None comes from or goes to the bulk on parting, so the faces keep any vacancies of the join. The potentials relaxed 1,227 partings, and r²SCAN their best 6. Those came from two independent searches, whose works agreed within 0.01 J/m². They tried other places for the foreign atoms only in cuts that ran among them or within about a plane of the nearest, though then from any depth, and only relaxed the other cuts. Each half keeps the stack's plane lattice, and was shaken and relaxed by r²SCAN, with no other search for reconstructions. The energies are single points with 30 k-points and 0.15 eV of smearing, extrapolated to none, each with a search for lower electronic states, which tries other magnetic orders in r²SCAN only. PBEsol and RPBE use r²SCAN's structures, scaled evenly to their own mean volume of the two leads."}, "checks_and_errors": {"resistance": "This method missed its lab check. On sharp joins of 27 pairs of elemental metals, the main method differed from the resistances measured in cold, mostly sputtered multilayers by a factor of 1.8 on average, with 16 too high, and several off by over threefold. A magnet counted by a quarter of the sum of its two spins' resistances. Without the 4 pairs that mix most in those samples the mean factor was 1.6. Where two pairs' measurements differ by over 75%, it ordered them rightly 83% of the time. Through a layer of h-BN it was many orders of magnitude under the one measurement, whose transferred sheet may not have been in clean contact. We found no usable measurement for a conducting liner, a residue or a compound's join. As a second code, SIESTA with TBtrans repeated 88 of our smaller junctions in PBEsol, on the same structures and by the same formula. Of those, 53 had a liner or residue, and 81 were drawn at random. It gave no result on 2 more. It hadn't finished 2 more. Our DFT code's whole resistance differed from SIESTA's by a median 1.9%, and by at most 17%.", "adhesion": "Works of adhesion missed our lab check, on 12 similar pairs, nearly all with Cu. Clean cells at 0 K differed from the measurements, most of which were made hot, by 99% of their size on average (10 too high).", "our_tests_of_these_stacks": "In 12 stacks, longer leads with refined k-points moved the resistance by under 4%, but by 9% through graphene. In eight, denser k-points moved the work by under 1%. The structure is far less sure. Nearly tied forms have differed twofold in resistance. In ten such joins a repeat of 1.6 to 2 times the area, with nearly the same amount, changed the resistance by a median 11% and by up to 33%. It changed the work by a median 11% and by up to 43%, except that the weakest join's doubled. Those changes include any misses of the searches. In 12 drawn at random, a search of twice the effort from another seed ended over 0.01 J/m² lower twice and higher twice, by up to 0.09 J/m² (about 4% of a typical work). ", "limits": "A join with foreign atoms is in the lowest form that was found with the conductors' faces free to rearrange, and not as a process would leave it. Leads of one conductor are aligned or twinned, so their clean join has no ordinary grain boundary and little or no resistance, whereas two conductors' has its own. The repeat is too small for wide islands. Semilocal functionals can make an oxide or a halide conduct too well."}, "layers_in_r²SCAN": {"lower NiSi": {"crystal": "MnP type", "axes_of_its_indices_A": [5.1, 3.3, 5.6], "surface_cells": 2, "principal_strains_in_the_plane_percent": [0.0, 0.0], "strain_along_the_normal_percent": 0.0}, "N": {"atoms": {"N": 7}, "atoms_per_nm2": 12.3, "range_of_their_heights_A": 2.43}, "upper NiSi": {"crystal": "MnP type", "axes_of_its_indices_A": [5.1, 3.3, 5.6], "surface_cells": 2, "principal_strains_in_the_plane_percent": [0.0, 0.0], "strain_along_the_normal_percent": 0.0, "least_angle_between_its_closest_rows_and_those_of_the_crystal_below_deg": 0}, "the_conductor's_atoms_at_the_join_beyond_two_perfect_faces": 2}, "resistance": {"by_method": {"r²SCAN": {"specific_resistance_fOhm_m2": 5.13, "conductance_per_fOhm_m2": 0.1444, "perfect_crystal's_ballistic_conductance_per_fOhm_m2": 0.557, "percent_of_channels_reflected": 74.1, "change_in_the_resistance_on_every_other_k_point_percent": 1.0}, "PBEsol": {"specific_resistance_fOhm_m2": 4.69, "conductance_per_fOhm_m2": 0.1553, "perfect_crystal's_ballistic_conductance_per_fOhm_m2": 0.569, "percent_of_channels_reflected": 72.7, "change_in_the_resistance_on_every_other_k_point_percent": -0.9}, "LAK": {"specific_resistance_fOhm_m2": 5.45, "conductance_per_fOhm_m2": 0.1379, "perfect_crystal's_ballistic_conductance_per_fOhm_m2": 0.554, "percent_of_channels_reflected": 75.1, "change_in_the_resistance_on_every_other_k_point_percent": 0.1}}, "range_across_methods_as_percent_of_their_mean": 15.0, "what_it_adds_to_a_via_of_10_by_10_nm_in_r²SCAN_ohm": 51.3}, "adhesion": {"the weakest cut": {"work_of_separation_J_m2": {"r²SCAN": 1.94, "PBEsol": 2.12, "RPBE": 1.32}, "N_atoms_on_each_half": {"lower": 0, "upper": 7}, "outer_layers_of_each_relaxed_half_ending_at_its_face": {"lower": "4 Ni + 4 Si / 4 Ni + 4 Si / 6 Ni + 4 Si (over 0.8 Å)", "upper": "5 Ni + 3 Si / 7 N + 6 Si + 2 Ni (over 1.5 Å)"}, "work_functions_of_the_parted_faces_in_r²SCAN_eV": {"lower half": 4.9, "upper half": 4.71}}}, "other_low_forms": [{"r²SCAN_energy_over_the_given_form_J_m2": 0.073, "r²SCAN_specific_resistance_fOhm_m2": 3.61}], "with_copper_for_comparison": {"Cu(111) | about 12 N atoms per nm² | Cu(111)": {"specific_resistance_fOhm_m2": {"r²SCAN": 3.41, "PBEsol": 3.18, "LAK": 3.6}, "work_of_separation_J_m2": {"r²SCAN": 1.8, "PBEsol": 1.77, "RPBE": 1.11}, "notes": ["On parting, 14 Cu of the leads moved by over 1 Å (up to 3.0), and the work includes whatever that rebuilding gains."]}}, "bonds_and_charges_in_r²SCAN": {"N": {"its_atoms": {"N": {"atoms": 7, "mean_bader_charge_e": -2.26}}, "their_neighbours": {"N-N": {"shortest_A": 2.69}, "N-Si": {"shortest_A": 1.71, "within_2.18_A": {"for_each_atom": 2.9, "mean_A": 1.78}}, "N-Ni": {"shortest_A": 2.06, "within_2.41_A": {"for_each_atom": 1.1, "mean_A": 2.11}}}, "the_leads'_atoms_within_its_range_of_heights": {"Si": {"atoms": 6, "mean_bader_charge_e": 2.14}, "Ni": {"atoms": 2, "mean_bader_charge_e": 0.0}}, "the_leads'_atoms_that_it_touches_beyond_that_range": {"Si": {"atoms": 5, "mean_bader_charge_e": 1.1}, "Ni": {"atoms": 4, "mean_bader_charge_e": -0.32}}}, "the leads' deeper relaxed planes": {"lower NiSi": {"Ni": {"atoms": 13, "mean_bader_charge_e": -0.52}, "Si": {"atoms": 10, "mean_bader_charge_e": 0.59}}, "upper NiSi": {"Ni": {"atoms": 12, "mean_bader_charge_e": -0.53}, "Si": {"atoms": 12, "mean_bader_charge_e": 0.55}}}, "net_bader_charge_e_per_nm2": {"N": -27.8}}, "notes": ["From the bottom up, the repeat's layers of atoms around the N are 4 Ni + 4 Si / 4 Ni + 4 Si / 6 Ni + 4 Si + 1 N (over 1.0 Å) / 6 N + 6 Si + 2 Ni (over 1.0 Å) / 5 Ni + 3 Si / 4 Ni + 4 Si, with 1.7, 1.9, 2.6, 2.1 and 1.6 Å between their mean heights. The plane there that the fewest bonds between the leads' atoms cross has 20% as many as in the lower crystal, counting a bond as fading from 2.33 to 2.6 Å.", "On parting, 1 Ni of the leads moved by over 1 Å (up to 1.3), and the work includes whatever that rebuilding gains."], "structure": {"about": "The relaxed slab. Its first 24 atoms and its next 24 are perfect crystal, which the lower and the upper lead continue.", "cell_A": [[7.5598, 0.0, 0.0], [0.6486, 7.5319, 0.0], [0.0, 0.0, 38.0]], "atoms_A": [["Si", 5.684, 3.922, 9.844], ["Si", 1.579, 0.156, 9.844], ["Si", 6.043, 0.783, 9.844], ["Si", 2.587, 4.549, 9.844], ["Ni", 2.607, 2.285, 9.844], ["Ni", 6.711, 6.051, 9.844], ["Ni", 4.482, 7.474, 9.844], ["Ni", 0.377, 3.708, 9.844], ["Si", 4.124, 1.502, 8.172], ["Si", 0.668, 5.268, 8.172], ["Si", 5.132, 5.896, 8.172], ["Si", 1.027, 2.13, 8.172], ["Ni", 6.333, 2.343, 8.172], ["Ni", 2.878, 6.109, 8.172], ["Ni", 0.0, 0.0, 8.172], ["Ni", 4.104, 3.766, 8.172], ["Si", 5.684, 3.922, 6.5], ["Si", 1.579, 0.156, 6.5], ["Si", 6.043, 0.783, 6.5], ["Si", 2.587, 4.549, 6.5], ["Ni", 2.607, 2.285, 6.5], ["Ni", 6.711, 6.051, 6.5], ["Ni", 4.482, 7.474, 6.5], ["Ni", 0.377, 3.708, 6.5], ["Ni", 0.742, 7.43, 26.382], ["Ni", 4.198, 3.664, 26.382], ["Ni", 1.969, 5.087, 26.382], ["Ni", 5.424, 1.321, 26.382], ["Si", 3.171, 1.535, 26.382], ["Si", 7.275, 5.3, 26.382], ["Si", 4.179, 5.928, 26.382], ["Si", 7.634, 2.162, 26.382], ["Ni", 4.469, 7.488, 28.054], ["Ni", 0.365, 3.722, 28.054], ["Ni", 5.695, 5.145, 28.054], ["Ni", 1.591, 1.379, 28.054], ["Si", 2.259, 6.647, 28.054], ["Si", 5.715, 2.881, 28.054], ["Si", 2.619, 3.509, 28.054], ["Si", 6.723, 7.274, 28.054], ["Ni", 0.742, 7.43, 29.726], ["Ni", 4.198, 3.664, 29.726], ["Ni", 1.969, 5.087, 29.726], ["Ni", 5.424, 1.321, 29.726], ["Si", 3.171, 1.535, 29.726], ["Si", 7.275, 5.3, 29.726], ["Si", 4.179, 5.928, 29.726], ["Si", 7.634, 2.162, 29.726], ["Si", 7.711, 4.353, 17.785], ["Si", 3.698, 0.484, 17.349], ["Si", 5.856, 2.527, 17.108], ["Si", 7.076, 7.145, 17.829], ["Ni", 5.645, 5.394, 17.33], ["Ni", 0.792, 0.782, 17.428], ["Ni", 7.02, 4.356, 15.581], ["Ni", 2.296, 3.421, 15.125], ["Si", 3.941, 1.704, 14.652], ["Si", 1.098, 5.419, 14.666], ["Si", 5.43, 6.31, 15.185], ["Si", 0.709, 2.017, 15.251], ["Ni", 6.109, 2.28, 14.826], ["Ni", 3.086, 6.346, 14.709], ["Ni", 7.457, 0.012, 14.902], ["Ni", 4.567, 4.211, 15.21], ["Si", 5.716, 3.948, 13.254], ["Si", 1.494, 0.216, 13.171], ["Si", 5.978, 0.765, 13.211], ["Si", 3.035, 4.521, 13.302], ["Ni", 2.556, 2.232, 12.975], ["Ni", 6.735, 6.056, 13.3], ["Ni", 4.467, 7.481, 12.92], ["Ni", 0.432, 3.714, 13.261], ["Si", 4.134, 1.547, 11.445], ["Si", 0.68, 5.246, 11.563], ["Si", 5.192, 5.867, 11.523], ["Si", 0.948, 2.12, 11.476], ["Ni", 6.304, 2.362, 11.547], ["Ni", 2.869, 6.081, 11.545], ["Ni", 8.163, 7.512, 11.49], ["Ni", 4.141, 3.789, 11.485], ["Ni", 0.808, 7.411, 19.729], ["Ni", 4.446, 3.724, 19.747], ["Ni", 1.951, 5.131, 19.934], ["Ni", 5.417, 1.181, 19.86], ["Si", 3.227, 1.728, 19.781], ["Si", 4.292, 5.951, 19.774], ["Si", 2.237, 6.346, 18.07], ["Si", 7.495, 2.11, 19.755], ["Ni", 4.45, 7.506, 21.396], ["Ni", 0.348, 3.717, 21.39], ["Ni", 5.641, 5.132, 21.57], ["Ni", 1.591, 1.447, 21.316], ["Si", 2.282, 6.712, 21.388], ["Si", 5.749, 2.884, 21.378], ["Si", 2.671, 3.546, 21.333], ["Si", 6.757, 7.15, 21.349], ["Ni", 0.749, 7.44, 23.058], ["Ni", 4.189, 3.652, 23.085], ["Ni", 1.982, 5.092, 23.045], ["Ni", 5.432, 1.299, 23.03], ["Si", 3.159, 1.559, 23.033], ["Si", 7.303, 5.294, 23.053], ["Si", 4.145, 5.952, 23.078], ["Si", 7.636, 2.167, 23.036], ["Ni", 4.463, 7.501, 24.73], ["Ni", 0.364, 3.722, 24.717], ["Ni", 5.7, 5.145, 24.708], ["Ni", 1.586, 1.385, 24.718], ["Si", 2.259, 6.651, 24.714], ["Si", 5.72, 2.866, 24.704], ["Si", 2.611, 3.503, 24.722], ["Si", 6.718, 7.281, 24.713], ["N", 7.378, 2.652, 18.06], ["Ni", 6.798, 5.513, 19.522], ["N", 4.013, 6.499, 18.076], ["N", 2.659, 1.729, 17.999], ["N", 1.887, 4.612, 17.906], ["Si", 2.955, 3.352, 17.218], ["N", 4.613, 3.651, 17.688], ["N", 5.291, 0.972, 17.788], ["N", 3.701, 0.208, 15.642]]}, "run_times": ["r²SCAN relaxation of a bulk crystal, in our DFT code (8 atoms): 35 s on 8 vCPUs (AMD EPYC).", "r²SCAN relaxation of the bulk crystals on their common plane lattice, in our DFT code (8 atoms): 31 s on 16 vCPUs (AMD EPYC).", "search for the stack's forms with the learned potentials PET-MAD-XS and PET-MAD, 10 runs (117 to 121 atoms): 1,374 to 5,084 s each on 16 vCPUs (AMD EPYC, Intel Xeon).", "r²SCAN relaxation of the stack, in our DFT code, 12 runs (117 to 125 atoms): 250 to 1,989 s each on 16 vCPUs (AMD EPYC, AMD EPYC 9755, Intel Xeon, Intel Xeon 6975P-C, Intel Xeon Platinum 8375C).", "r²SCAN single point of a strained bulk crystal, in our DFT code (8 atoms): 409 s on 16 vCPUs (Intel Xeon).", "r²SCAN single point, in our DFT code, 2 runs (121 atoms): 50 to 52 s each on one H100.", "search for the weakest cut with the learned potentials PET-MAD-XS and PET-MAD, 2 runs (121 atoms): 617 to 943 s each on 16 vCPUs (AMD EPYC).", "r²SCAN relaxation of one of the parted halves, in our DFT code, 12 runs (50 to 71 atoms): 66 to 827 s each on 16 vCPUs (AMD EPYC, Intel Xeon).", "r²SCAN single point, in our DFT code, 2 runs (50 to 71 atoms): 633 to 769 s each on 16 vCPUs (AMD EPYC, Intel Xeon).", "PBEsol relaxation of a bulk crystal, in our DFT code (8 atoms): 32 s on 16 vCPUs (AMD EPYC).", "PBEsol single point, in our DFT code, 2 runs (50 to 71 atoms): 295 to 351 s each on 16 vCPUs (AMD EPYC, Intel Xeon).", "RPBE relaxation of a bulk crystal, in our DFT code (8 atoms): 27 s on 16 vCPUs (AMD EPYC).", "RPBE single point, in our DFT code, 2 runs (50 to 71 atoms): 216 to 265 s each on 16 vCPUs (AMD EPYC, Intel Xeon).", "PBEsol single point, in our DFT code (121 atoms): 32 s on one H100.", "RPBE single point, in our DFT code (121 atoms): 29 s on one H100.", "r²SCAN transmission in our DFT code, 2 runs (217 atoms): 74 to 85 s each on one H100.", "PBEsol transmission in our DFT code (217 atoms): 71 s on one H100.", "LAK transmission in our DFT code (217 atoms): 126 s on one H100."]}